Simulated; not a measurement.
{"property": "migration barrier of a dopant or an impurity", "host": "LaAlO3", "host_structure": "rhombohedral", "guest": "Si", "defect": "interstitial Si", "charge": 4, "unpaired_electrons": 0, "choice_of_charge": "A rough first look in r²SCAN tried the charges +4, +2 and 0. This one was taken as the lowest of those over part of the gap. It needn't be the stable one at a given Fermi level.", "definition": "The highest point of the lowest path that was found on which the guest can travel without end in at least one direction, counted from the defect's lowest form (a form is a relaxed local minimum), at a fixed charge and spin. As for diffusion in equilibrium, the path needn't pass through that form, though a guest that starts there has to get out of it first. The guest may take a host atom's site while that atom stays beside it (within 3.3 Å for the lowest form, unless the path has a lower one, and about 4.7 Å on the way, or 0.3 Å more in the larger cell). It leaves out the energy to form the defect, and any trapping at others.", "method": "Plane-wave PAW DFT in our DFT code, on the host's r²SCAN lattice, with the supercell fixed and all atoms free. Forms were relaxed from many starts and joined by climbing-image elastic bands, in r²SCAN at 420 eV, in 80 sites with one mean-value k-point. The search then went on from its low forms and hops in 270 sites with the Γ point. In all it took 200 relaxations and 204 bands in r²SCAN. r²SCAN's barrier is from single points on the deciding structures, at 520 eV with one mean-value k-point. HSE06's adds to each of those the change from r²SCAN to HSE06 in the 80-site cell, where both relaxed the forms and the bands. HSE06 had no search of its own. The barrier has no spin polarisation. Single points at 420 eV, with the searches' k-points, then tested the lowest form and the highest saddle against r²SCAN's triplet and, if that lay under 2.5 eV above, against a start with opposite spins. Warnings about magnetism can come from those. A charged cell has a uniform background, and no correction, which would nearly cancel in a barrier. There is no zero-point, thermal, spin–orbit or added dispersion term.", "known_errors": "Against measured barriers of interstitials, r²SCAN missed 13 in covalent semiconductors, mostly silicon, by 0.11 eV on average (at worst 0.75 too low); 5 of H, Li and He in TiO₂, SnO₂ and In₂O₃ by 0.42 eV on average (at worst 1.15 too low); and 10 loosely measured ones, most in nitrides, by 0.43 eV on average (at worst 1.15 too low). HSE06 did about as well. None was of a halogen or in HfO₂, ZrO₂ or Al₂O₃, and a measured barrier can include trapping or be along a harder direction. The search can miss a lower form or path. A second one, with other random starts and twice the effort, moved 3 of 97 barriers by over 0.1 eV. VASP, on the same structures, came within 0.02 eV of 18 r²SCAN barriers of closed-shell defects in hosts with a gap, on average, and 0.11 at worst.", "doubts": ["Some of these results are doubtful; see the notes after them."], "migration_barrier_eV": {"r2SCAN": 0.95, "HSE06": 0.98}, "r2SCAN_barrier_is_for_travel": "in all three dimensions", "directions": {"about": "These are r²SCAN's as relaxed, and those by extent count from form A. Directions and planes are in the conventional cell, and stand for their equivalents, which together may span more dimensions than one path does. All but the lowest had a lighter search, and so are upper bounds.", "r2SCAN_barriers_by_extent_of_travel_eV": {"in all three dimensions": 0.98}}, "path": {"about": "Structures and energies here are r²SCAN's as relaxed, before the final single points, and energies count from form A. A letter stands for all of a form's copies by symmetry, and a hop may be taken either way. Up to five of the lowest forms are listed, with those on the path. Other atoms than those named may lie well off their sites.", "forms": {"A": {"r2SCAN_energy_eV": 0.0, "is": "Si between the sites. Nearest to the guest are 5 O at 1.59 to 1.76 Å."}, "B": {"r2SCAN_energy_eV": 0.07, "is": "Si on a site of Al, with a displaced Al atom 2.4 Å from it. Nearest to the guest are 5 O at 1.66 to 1.86 Å."}, "C": {"r2SCAN_energy_eV": 0.08, "is": "Si on a site of Al, with a displaced Al atom 2.4 Å from it. Nearest to the guest are 6 O at 1.70 to 1.95 Å."}, "D": {"r2SCAN_energy_eV": 0.12, "is": "Si on a site of Al, with a displaced Al atom 2.7 Å from it. Nearest to the guest are 6 O at 1.74 to 1.88 Å."}, "E": {"r2SCAN_energy_eV": 0.13, "is": "Si 0.9 Å from a site of O. Nearest to the guest are 5 O at 1.59 to 1.75 Å."}, "F": {"r2SCAN_energy_eV": 0.22, "is": "Si between the sites. Nearest to the guest are 4 O at 1.58 to 1.66 Å."}, "G": {"r2SCAN_energy_eV": 0.32, "is": "Si between the sites. Nearest to the guest are 4 O at 1.58 to 1.66 Å."}, "H": {"r2SCAN_energy_eV": 0.32, "is": "Si between the sites. Nearest to the guest are 4 O at 1.58 to 1.65 Å."}, "I": {"r2SCAN_energy_eV": 0.77, "is": "Si 1.0 Å from a site of O. Nearest to the guest are 5 O at 1.65 to 1.78 Å."}}, "hops": [{"hop": 1, "between": ["A", "F"], "largest_moves": "Si by 0.6 Å, O by 0.5 Å and O by 0.5 Å", "r2SCAN_energies_along_it_eV": [0.0, 0.05, 0.3, 0.25, 0.22]}, {"hop": 2, "between": ["F", "G"], "largest_moves": "O by 1.2 Å, O by 1.1 Å and Si by 0.8 Å", "r2SCAN_energies_along_it_eV": [0.22, 0.66, 0.77, 0.96, 0.4, 0.32]}, {"hop": 3, "between": ["E", "G"], "largest_moves": "Si by 0.6 Å, O by 0.5 Å and O by 0.5 Å", "r2SCAN_energies_along_it_eV": [0.13, 0.17, 0.42, 0.35, 0.32]}, {"hop": 4, "between": ["H", "E"], "largest_moves": "Si by 0.6 Å, O by 0.5 Å and O by 0.5 Å", "r2SCAN_energies_along_it_eV": [0.32, 0.34, 0.42, 0.17, 0.13]}, {"hop": 5, "between": ["I", "H"], "largest_moves": "O by 1.1 Å and Si by 0.4 Å", "r2SCAN_energies_along_it_eV": [0.77, 0.79, 0.98, 0.41, 0.32], "is_the_highest": true}, {"hop": 6, "between": ["F", "I"], "largest_moves": "O by 1.0 Å and Si by 0.5 Å", "r2SCAN_energies_along_it_eV": [0.22, 0.4, 0.92, 0.79, 0.77]}], "a_sequence_of_hops_that_repeats": [1, 2, 3, 4, 5, 6, 1], "at_the_highest_saddle": "Nearest to the guest are 4 O at 1.63 to 1.70 Å."}, "r2SCAN_as_relaxed_by_sites_in_the_supercell_eV": {"80": 1.05, "270": 0.98, "80, for the larger cell's form and saddle": 0.67}, "structures": {"about": "The cells are the host's r²SCAN ones. The atoms are those within 4.5 Å of the guest, in Å from it, as r²SCAN relaxed them. The saddle needn't lie beside the lowest form.", "space_group": "R-3c (167)", "conventional_cell_ang": [[5.368, 0.0, 0.0], [-2.684, 4.649, 0.0], [0.0, 0.0, 13.11]], "supercell_ang": [[-8.052, -4.649, 13.11], [-8.052, 4.649, -13.11], [0.0, -9.297, -13.11]], "lowest_form": ["Si 0.00 0.00 0.00", "O -0.79 1.38 0.00", "O -1.34 -1.10 -0.20", "O 1.63 0.61 0.20", "O 0.46 -0.05 -1.69", "O -0.19 -0.42 1.70", "Al -2.07 0.16 1.20", "Al 0.90 1.88 -1.20", "La 1.23 -2.13 0.00", "La -1.99 0.11 -2.33", "La 0.90 1.78 2.34", "O -0.33 -2.58 -2.22", "O 2.40 -1.01 2.22", "O -0.31 2.52 -2.35", "O -2.02 1.53 2.35", "O -3.39 0.70 0.12", "O 1.09 3.29 -0.11", "Al 0.84 -1.60 -3.28", "Al 0.97 -1.53 3.28", "Al -1.76 -3.11 -1.16", "Al 3.58 -0.03 1.16", "O -2.99 -1.00 2.18", "O 2.36 2.09 -2.18", "La -1.95 3.38 0.00", "O 2.31 -2.26 -2.20", "O 0.80 -3.12 2.21", "O -0.49 -3.91 0.05", "O 3.63 -1.53 -0.05", "La -1.80 -3.15 2.22", "La 3.63 -0.01 -2.22", "O -3.02 -2.16 -2.20", "O 3.38 1.53 2.21", "O -0.57 -0.78 -4.23", "O 0.96 0.10 4.23", "O -3.06 2.28 -2.13", "O -0.44 3.79 2.14"], "highest_saddle": ["Si 0.00 0.00 0.00", "O 0.39 0.85 1.33", "O -0.92 -0.76 -1.11", "O 1.07 -1.22 0.39", "O 0.23 1.36 -1.00", "O -2.02 0.51 0.72", "Al -1.41 1.77 -0.34", "Al 1.73 -0.26 2.02", "La 2.07 -0.36 -1.75", "La -1.26 -2.25 0.96", "O 3.02 0.51 0.80", "O 0.37 -1.23 2.95", "Al -0.97 -2.01 -2.50", "O -1.18 3.16 0.56", "O 0.37 -2.99 -1.62", "La 1.76 2.85 0.83", "O -2.37 1.88 -1.70", "La -1.08 1.28 3.13", "O 0.38 -1.05 -3.53", "O 3.03 1.91 -1.53", "O 1.90 1.08 3.26", "O -2.37 -1.22 2.89", "Al 1.65 -3.55 -0.43", "O -2.35 -2.87 -1.46", "La -1.00 1.18 -3.70", "La -3.73 -0.38 -1.43", "O -3.69 -1.79 0.65", "Al -3.73 -0.36 1.91", "O 1.63 1.29 -3.66", "O 0.32 -4.12 0.81", "Al 1.79 2.84 -2.59", "O -2.32 -0.96 -3.42", "O 3.00 -2.65 -1.43", "O 3.02 -1.34 2.74", "O 0.35 3.40 2.83"]}, "notes_on_the_results": {"doubts": ["r²SCAN's barrier changed by +0.31 eV from the smaller supercell to the larger, so it may not be converged in the cell's size."]}, "warnings_in_any_run_including_those_set_aside": {"cutoff_below_recommended": "The cutoff of 420 eV is below the recommended 500 eV.", "neb_end_point": "The last end point is at least 0.160 eV higher than another geometry on the same side of the energy maximum, so the barrier from this end point is underestimated.", "barrier_in_doubt": "The path is highest at an end point, so it has no barrier, to the accuracy of force_tolerance.", "lost_moment": "An atom or the cell lost its initial magnetic moment."}, "run_times": ["a first look at one charge, with several r²SCAN relaxations side by side, in our DFT code (81 atoms): 317 s on 16 vCPUs (AMD EPYC).", "a stretch of the search, which is many r²SCAN relaxations and elastic bands, in our DFT code, 4 runs (81 to 271 atoms): 1,794 to 6,691 s each on 16 vCPUs (AMD EPYC).", "r²SCAN single point, in our DFT code, 2 runs (81 atoms): 23 to 29 s each on 16 vCPUs (AMD EPYC).", "r²SCAN single point, at the higher cutoff and on the finer mesh, in our DFT code, 6 runs (271 atoms): 81 to 113 s each on 16 vCPUs (AMD EPYC).", "relaxations in r²SCAN and then in HSE06, in our DFT code, 3 runs (81 atoms): 57 to 67 s each on 16 vCPUs (AMD EPYC).", "elastic bands in r²SCAN and then in HSE06, with their ends' relaxations, in our DFT code, 3 runs (81 atoms): 237 to 290 s each on 16 vCPUs (AMD EPYC).", "HSE06 single point, in our DFT code (81 atoms): 44 s on 16 vCPUs (AMD EPYC).", "r²SCAN single points that test a closed shell against spin-polarised states, in our DFT code, 3 runs (81 to 271 atoms): 46 to 429 s each on 16 vCPUs (AMD EPYC)."]}